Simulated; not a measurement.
{"molecule": "MoO2I", "what": "The cross section and rate for the ionisation of iododioxomolybdenum by electrons, with its polarisability, in the gas", "formula": "IMoO2", "about": "Each species is calculated as one molecule in vacuum, in its lowest form found. Molecules are chosen to fill series, and some have never been made.", "series": ["The ions of MO2I, in the gas", "The ions of MoO2X, in the gas", "The ions of MoOₙI, in the gas", "The ions of MoO2Iₙ, in the gas"], "method": {"structure": "The lowest form found of the neutral, a doublet, from starts that the learned potential OrbMol-v2 proposed. It was relaxed in ωB97X-D3(BJ), in PySCF.", "cross_section": "The binary-encounter-Bethe (BEB) model of Kim and Rudd (Phys. Rev. A 50, 3954), a formula with no fitted constant, on the binding and kinetic energies of Hartree–Fock orbitals from PySCF 2.15.1. Those are in def2-TZVP. The level with the largest share (51%) of the orbital that ωB97X-D3(BJ)'s ion lacks is moved to ωB97M-V's vertical ionisation energy, as is any that lies above that, and the others keep Hartree–Fock's energies, which are often too deep. The rates depend strongly on those levels, so they're rougher than the peak. It's the total over all the ions that a collision gives, but leaves out excitation followed by autoionisation. Orbitals of like energies are listed together. Atoms beyond Ne have that basis uncontracted, and SBKJC core potentials, after Huo and Kim (Chem. Phys. Lett. 319, 576). Ionisation from those cores is left out.", "on_G₀W₀'s_levels": "The same sum, on ωB97X-D3(BJ)'s orbitals in that basis, with their binding energies from PySCF's G₀W₀ (density-fitted, by analytic continuation), and with no level moved. Each estimates a band of the photoelectron spectrum, without spin–orbit coupling, though beyond about 20 eV a real band often breaks up into satellites. Levels that DFT puts deeper than 40 eV only keep DFT's energies, and are marked so. A level's make-up is Löwdin's, in the free atoms' orbitals. Each spin has levels of its own, which only roughly stand for the ion's multiplets.", "dipole_and_polarisability": "ωB97M-V without its VV10 term, in PySCF, with all electrons in x2c-TZVPPall and diffuse functions. The polarisability is the electronic part alone, from the dipole in small static fields."}, "checks_against_measurements": ["On 1 measured peak cross section of a transition metal's compound, BEB on Hartree–Fock's levels is off by 0.30 Å² (2.0%), but that is too few to judge. BEB on G₀W₀'s levels is off by 9.7%.", "The rates, and the cross sections away from the peak, aren't checked.", "On 23 measured first photoelectron bands of transition metals' compounds (mostly closed shells), G₀W₀ is off by a mean of 0.25 eV (2.6%) and at most 0.7 eV, which passes the limit of 5% that was set beforehand. Their deeper levels aren't checked.", "On 16 measured polarisabilities (of hydrides, halides, three metallocenes and OsO4), ωB97M-V is off by a mean of 0.31 Å³ (3.6%), which passes the limit of 6% that was set beforehand, as do its trends. It had no case like this one, so this counts as unchecked."], "vertical_ionisation_energy_eV": {"ωB97M-V": 9.36, "PBE0-D3(BJ)": 9.24, "r²SCAN-D4": 9.07, "B2GP-PLYP-D3(BJ)": 8.8, "CCSD(T)": 9.05}, "Hartree–Fock_orbitals_[binding_eV,kinetic_eV,electrons]": [[10.3, 22.9, 1], [10.8, 14.2, 3], [11.7, 36.6, 1, "moved to the ionisation energy"], [11.8, 32.2, 1], [12.2, 18.9, 1], [13.3, 59.7, 1], [13.6, 41.8, 1], [14.6, 51.8, 1], [15.0, 66.9, 1], [15.8, 64.9, 1], [15.9, 58.2, 1], [17.1, 62.9, 3], [17.2, 55.5, 1], [17.8, 61.2, 2], [24.6, 11.3, 2], [33.2, 81.5, 2], [35.9, 85.7, 2], [50.9, 51.6, 1], [52.7, 50.1, 1], [54.0, 49.4, 1], [56.0, 49.6, 3], [83.9, 33.0, 1], [86.7, 32.7, 1], [561.3, 794.6, 4]], "BEB_cross_section_Å²": {"10 eV": 0.045, "12 eV": 0.622, "15 eV": 2.1, "20 eV": 4.6, "30 eV": 7.96, "50 eV": 10.5, "70 eV": 11.1, "100 eV": 10.8, "200 eV": 8.67, "500 eV": 5.18, "1000 eV": 3.17}, "its_peak": {"eV": 74, "Å²": 11.1}, "BEB_rate_coefficient_for_Maxwellian_electrons_m³_per_s": {"kT = 2 eV": {"value": 3.4e-16, "with_the_methods'_highest_and_lowest_ionisation_energies": [3.4e-16, 3.7e-16]}, "kT = 3 eV": {"value": 2.7e-15, "with_the_methods'_highest_and_lowest_ionisation_energies": [2.7e-15, 2.9e-15]}, "kT = 5 eV": {"value": 1.7e-14, "with_the_methods'_highest_and_lowest_ionisation_energies": [1.7e-14, 1.7e-14]}, "kT = 10 eV": {"value": 8.2e-14, "with_the_methods'_highest_and_lowest_ionisation_energies": [8.2e-14, 8.3e-14]}}, "on_G₀W₀'s_levels": {"G₀W₀_levels_[binding_eV,kinetic_eV,electrons,make-up]": [[9.5, 45.5, 1, "48% Mo 4d, 24% O 2p"], [10.6, 17.2, 3, "91% I 5p"], [10.8, 20.9, 1, "79% I 5p"], [11.7, 25.7, 2, "70% I 5p, 20% O 2p"], [11.9, 65.9, 2, "96% O 2p"], [13.2, 59.4, 2, "67% O 2p, 24% Mo 4d"], [13.3, 51.8, 1, "63% O 2p, 26% Mo 4d"], [13.7, 55.0, 1, "51% O 2p, 35% Mo 4d"], [14.1, 54.7, 2, "62% O 2p, 36% Mo 4d"], [14.6, 62.4, 2, "60% O 2p, 29% Mo 4d"], [14.9, 55.6, 2, "61% O 2p, 34% Mo 4d"], [21.4, 11.6, 2, "91% I 5s"], [28.6, 84.6, 4, "82% O 2s"], [47.9, 50.5, 2, "97% Mo 4p", "DFT's"], [49.0, 49.8, 4, "95% Mo 4p", "DFT's"], [75.6, 33.1, 2, "96% Mo 4s", "DFT's"], [524.3, 793.9, 4, "100% O 1s", "DFT's"]], "BEB_cross_section_Å²": {"10 eV": 0.0315, "12 eV": 0.603, "15 eV": 2.34, "20 eV": 5.33, "30 eV": 9.09, "50 eV": 11.9, "70 eV": 12.5, "100 eV": 12.2, "200 eV": 9.77, "500 eV": 5.81, "1000 eV": 3.55}, "its_peak": {"eV": 73, "Å²": 12.5}, "BEB_rate_coefficient_for_Maxwellian_electrons_m³_per_s": {"kT = 2 eV": 3.6e-16, "kT = 3 eV": 3e-15, "kT = 5 eV": 1.9e-14, "kT = 10 eV": 9.3e-14}, "agreement": "Its first level, at 9.46 eV, is 1% above ωB97M-V's vertical ionisation energy without its spin–orbit shift. Its peak is 13% above that on Hartree–Fock's levels, and its rate at kT = 3 eV is 11% above theirs."}, "in_ωB97M-V": {"dipole_moment_D": 2.17, "mean_polarisability_Å³": 11.8}, "atoms_in_ωB97X-D3(BJ)_Å": "Mo 0.000 0.000 0.000; O 0.462 0.692 -1.447; O 1.302 -0.615 0.846; I -2.227 -1.301 0.070", "run_times": ["ωB97X-D3(BJ) relaxations of a neutral species, with its vibrations, and its single points in four functionals and with spin–orbit coupling, and its ions at that structure, its Hartree–Fock orbitals and its dipole in small fields, in PySCF (4 atoms): 738 s on 4 vCPUs (AMD EPYC).", "ωB97X-D3(BJ) single points of a neutral and its cation, with the neutral's Hartree–Fock orbitals and G0W0 levels, in PySCF (4 atoms): 83 s on 4 vCPUs (Intel Xeon)."]}